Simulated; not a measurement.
{"formula": "Sr2CaBi2", "space_group": "Ibam", "property": "band gap", "method": {"name": "HSE06, without phonons or spin–orbit coupling, but for the values that name the coupling", "program": "dft", "known_error": "In our tests on 56 compounds of Tl, Pb or Bi, HSE06 without spin–orbit coupling missed the measured gap by 0.5 eV on average, and was usually too wide."}, "notes": ["HSE06's band edges were sought on its k-mesh, at points where the ground state's bands lie at or near their edges, and where its own levels pointed to a narrower gap. So a place that symmetry doesn't fix is usually taken from those bands, and is only rough.", "The change that spin–orbit coupling makes to the gap is from HSE06 made self-consistent with it.", "The gap with the coupling is the one to compare with measurement.", "In our tests on 16 gaps under 4 eV, HSE06 with the coupling was 0.2 eV narrower than measured on average, and it can be 1 eV narrower in an ionic crystal.", "Coordinates of k are in the reciprocal axes of the conventional cell."], "structure": {"cell": {"a": 8.471, "b": 13.205, "c": 7.052}, "sites": [["Sr", "8j", 0.1462, 0.356, 0], ["Ca", "4a", 0, 0, 0.25], ["Bi", "8j", 0.2477, 0.6131, 0]], "relaxed_in": "r²SCAN+rVV10", "starting_structure": "a calculated one from the Alexandria database"}, "values": {"band_gap_eV": 1.04, "gap_type": "indirect", "valence_top_at": "near k = (0.67, 0, 0)", "conduction_bottom_at": "Γ", "least_direct_gap_eV": 1.13, "least_direct_gap_at": "Γ", "band_gap_with_spin_orbit_eV": 0.58, "least_direct_gap_with_spin_orbit_eV": 0.8}, "ground_state": {"method": "r²SCAN+rVV10", "program": "dft", "energy_above_hull_meV_per_atom": 57, "band_gap_eV": 1.01, "band_gap_with_spin_orbit_eV": 0.59, "magnetic_order": "none"}, "run_times": {"this_property": ["HSE06 single point with band energies, 2 runs (10 atoms): 10 s (16 k-points, bands at 1 k-point) and 23 s (48 k-points, bands at 5 k-points) on 16 vCPUs (AMD EPYC).", "HSE06+SOC single point with band energies (10 atoms, 16 k-points, bands at 1 k-point): 41 s on 32 vCPUs (Intel Xeon).", "Together these used 31 vCPU-minutes."]}}